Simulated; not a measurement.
{"formula": "LiPTeO5", "space_group": "P-1", "property": "refractive index and optical absorption", "method": {"name": "r²SCAN by independent particles, moved to HSE06's gap, without excitons, local fields, phonons or spin–orbit coupling", "program": "dft", "known_error": "In our tests on 54 crystals with direct gaps over 1.2 eV, it missed the refractive index measured below the gap by 3% on average, while Abbe numbers were about a quarter too high, and absorption near the edge was often only half the measured."}, "notes": ["If p, d or f levels of Te form a band edge, spin–orbit coupling mixes them, which can brighten a weak or forbidden transition, though not one that parity forbids, and can shrink the spread between polarisations.", "Coordinates of k are in the reciprocal axes of the conventional cell.", "The remaining notes are on the crystal's structure and ground state.", "The gap in r²SCAN is typically 20 to 30% too narrow, by our tests."], "caution": "Some of these results are doubtful; see the notes after them.", "structure": {"cell": {"a": 5.225, "b": 6.551, "c": 7.081, "alpha": 101.68, "beta": 108.05, "gamma": 111.32}, "sites": [["Li", "2i", 0.1404, 0.3969, 0.1142], ["P", "2i", 0.2035, 0.3683, 0.6993], ["Te", "2i", 0.4243, 0.9432, 0.7565], ["O", "2i", 0.0094, 0.6322, 0.198], ["O", "2i", 0.0376, 0.2393, 0.4551], ["O", "2i", 0.2266, 0.8944, 0.9436], ["O", "2i", 0.4048, 0.2578, 0.7955], ["O", "2i", 0.4458, 0.6184, 0.7436]], "relaxed_in": "r²SCAN", "starting_structure": "a guess, made by putting other elements into another crystal's structure, and relaxing or resizing it with learned potentials"}, "values": {"refractive_index_at_long_wavelengths": 1.84, "electronic_permittivity": 3.38, "refractive_index_at_589_nm": 1.87, "refractive_index_at_589_nm_by_polarisation": {"at 36° from a": 1.77, "at 17° from b": 1.92, "at 63° from c": 1.93}, "birefringence_at_long_wavelengths": 0.147, "birefringence_at_589_nm": 0.164, "abbe_number": 35, "onset_of_direct_absorption_at_1_per_μm_eV": 5.29, "onset_above_band_gap_eV": 0.13, "onset_of_direct_absorption_at_10_per_μm_eV": 5.67, "direct_absorption_at_589_nm_per_μm": 0, "efficiency_of_an_ideal_solar_cell_0.5_μm_thick_by_direct_absorption_percent": 0.0}, "ground_state": {"method": "r²SCAN", "program": "dft", "energy_above_hull_meV_per_atom": 0, "magnetic_order": "none"}, "notes_on_the_results": {"notes": ["Every transition is moved up by 0.84 eV, which makes the least direct gap 5.22 eV, as in HSE06. The band gap in HSE06 is 5.16 eV, and without phonons nothing is absorbed between the two.", "The transition across r²SCAN's least direct gap, at the zone-boundary point k = (0.5, −0.5, 0), is forbidden or nearly so: its Kane energy 2|p|²/m is under 0.01 eV. The first transition at that point whose mean Kane energy is 1 eV or more lies 0.60 eV higher.", "Some polarisation reaches 1 per μm at 5.24 eV, and at 5.57 eV all of them do, a spread of 0.33 eV. The first polarisation lies at 23° from b and the last at 25° from a, 89° apart.", "Up to 12 eV, the mean ε₂, smoothed by 0.1 eV, has peaks of 3.8 at 6.1 eV and 4.5 at 7.4 eV.", "Spin–orbit coupling, which is left out, narrows the least direct gap by 0.06 eV, and may move the onsets by as much.", "The onsets share the error of HSE06's gap. In our tests on crystals other than halides to which it gave 4 to 6 eV, HSE06 missed 14 measured band gaps by 0.4 eV on average, nearly always too narrow, and 28 edges of absorption by as much, either way.", "The remaining notes are on the crystal's structure and ground state.", "Learned potentials relaxed some other structures of this formula and put them higher, and DFT didn't calculate them, so one may still be lower."]}, "run_times": {"this_property": ["HSE06 single point with band energies (16 atoms, 36 k-points, bands at 7 k-points): 15 s on 16 vCPUs (AMD EPYC).", "r²SCAN single point with independent-particle optics (16 atoms, 96 k-points, 100 bands, k·p interpolation between the k-points): 81 s on 4 vCPUs (Intel Xeon).", "r²SCAN single point with independent-particle optics (16 atoms, 96 k-points, 1 k-point for the optics, 27 empty bands): 10 s on 16 vCPUs (AMD EPYC).", "Together these used 12 vCPU-minutes."]}}